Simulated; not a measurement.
{"formula": "MnCu7Al4", "space_group": "P-1", "property": "Bader charges", "method": {"name": "r²SCAN, with Bader's analysis of the density", "program": "our DFT code", "known_error": "In our tests on over 100 crystals, our DFT code's and VASP's mean charges of an element differed by 0.01 e in the median, and by about 0.3 e at most, in perchlorates, where our DFT code's match a calculation with all the electrons."}, "notes": ["Sites are numbered by element in the order of the structure's list, and are given only where an element's atoms differ by 0.05 e or more.", "A Bader charge is not an oxidation state: in a salt it's usually smaller, and in an alloy it also counts how the atoms share the space.", "Our own script averages the atoms' charges, and gives any maximum of the density on a bond between two like atoms of a non-metal or metalloid to those atoms.", "Electrons between the atoms, as in an electride, count as an atom's unless the density has a maximum there.", "The remaining notes are on the crystal's structure and ground state.", "r²SCAN can give a metal moments that are too large, or that the real one lacks, and can choose the wrong order."], "values": {"mean_charges_e": {"Mn": 0.23, "Cu": -0.77, "Al": 1.29}, "charges_of_unlike_sites_e": {"Cu1": -0.65, "Cu2": -0.85, "Cu3": -0.62, "Cu4": -0.9}, "mean_basin_volumes_Å3": {"Mn": 12.9, "Cu": 14.9, "Al": 8.8}}, "structure": {"cell": {"a": 5.136, "b": 5.962, "c": 5.585, "alpha": 74.11, "beta": 68.18, "gamma": 80.26}, "sites": [["Mn", "1a", 0, 0, 0], ["Cu", "1d", 0.5, 0, 0], ["Cu", "2i", 0.0976, 0.3469, 0.1601], ["Cu", "2i", 0.2502, 0.0099, 0.49], ["Cu", "2i", 0.3241, 0.3346, 0.6679], ["Al", "2i", 0.1715, 0.6782, 0.3465], ["Al", "2i", 0.4072, 0.6781, 0.8134]], "relaxed_in": "r²SCAN", "starting_structure": "a calculated one from the Alexandria database"}, "ground_state": {"method": "r²SCAN", "program": "our DFT code", "energy_above_hull_meV_per_atom": 67, "magnetic_order": "antiferromagnetic"}, "run_times": {"this_property": ["Our DFT code, r²SCAN single point with Bader charges (24 atoms, 336 k-points, spin-polarised): 3.0 min on 16 vCPUs (AMD EPYC)."]}}